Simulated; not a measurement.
{"formula": "Mn6Ga5Al", "space_group": "Cmmm", "property": "orbital make-up of the electronic states", "method": {"name": "r²SCAN, with Löwdin's projections of the states", "program": "our DFT code", "known_error": "In our tests on 61 crystals, our DFT code and VASP agreed within 0.05 eV on a centre and 1 point on a share nine times in ten, but another choice of orbitals often changes a share by 10 to 60% of itself, and typically moves a centre by 0.1 eV, or by 0.3 for an early metal's d and 0.7 for a metal's p."}, "notes": ["Our DFT code projects the states on free atoms' orbitals, made orthogonal by Löwdin's method, and our own script averages over energy, so counts and shares are approximate.", "A shell's centre is the mean energy of the middle 80% of its filled states, over all its element's atoms, and its marks are the means around their 10% and 90% points. Its count includes its share of the bonds, so a formally empty shell has one too.", "Energies are from the Fermi level, and states are counted down to −12 eV, or −17 for Ga 4s, Ga 4p and Al 3p. A shell may have gaps between its marks, so its centre is a mean and needn't be a level. Weight in a distant band can pull a mark far out, and the centre too.", "Densities of states are of both spins, and are converged to about 5%, except beside narrow peaks and in dips. Those at the Fermi level are averaged over about 0.1 eV, so beside a steep edge they take in its tail.", "The rest of the states lies in shells that aren't named, such as most elements' outer s, or in no orbital, as between the atoms. Most metals' empty p shells aren't projected on, so their neighbours' counts and shares take in part of that weight.", "The remaining notes are on the crystal's structure and ground state.", "r²SCAN can give a metal moments that are too large, or that the real one lacks, and can choose the wrong order.", "r²SCAN's large moments on Mn made several metals' volumes over 5% too large in our tests."], "caution": "The crystal's structure or ground state is in some doubt; see the notes after the results.", "values": {"filled_shells": {"Mn 3d": {"electrons_per_atom": 5.7, "centre_eV": -2.52, "lower_mark_eV": -4.3, "upper_mark_eV": -0.7}, "Ga 4s": {"electrons_per_atom": 1.1, "centre_eV": -7.23, "lower_mark_eV": -10.1, "upper_mark_eV": -2.9}, "Ga 4p": {"electrons_per_atom": 2.6, "centre_eV": -3.81, "lower_mark_eV": -8.2, "upper_mark_eV": -0.8}, "Al 3p": {"electrons_per_atom": 2.5, "centre_eV": -3.83, "lower_mark_eV": -8.5, "upper_mark_eV": -0.8}}, "states_at_the_fermi_level_per_eV_per_atom": 0.32, "mean_states_per_eV_per_atom_in_ranges_from_the_fermi_level": {"−1.5 to 0 eV": 0.63, "−0.3 to 0 eV": 0.36, "0 to 0.3 eV": 0.36, "0 to 1.5 eV": 0.38}, "shares_at_the_fermi_level_percent": {"Mn 3d": 62, "Ga 4p": 25, "Al 3p": 4, "Ga 4s": 1, "the rest": 8}, "states_at_the_fermi_level_per_eV_per_atom_of_its_element": {"Mn 3d": 0.4, "Ga 4s": 0.007, "Ga 4p": 0.19, "Al 3p": 0.17}}, "structure": {"cell": {"a": 3.925, "b": 11.781, "c": 7.306}, "sites": [["Mn", "4k", 0, 0, 0.2488], ["Mn", "8n", 0, 0.333, 0.2502], ["Ga", "2b", 0.5, 0, 0], ["Ga", "4i", 0, 0.1666, 0], ["Ga", "4j", 0, 0.1647, 0.5], ["Al", "2c", 0.5, 0, 0.5]], "relaxed_in": "r²SCAN", "starting_structure": "a calculated one from the Alexandria database"}, "ground_state": {"method": "r²SCAN", "program": "our DFT code", "energy_above_hull_meV_per_atom": 0, "magnetic_order": "antiferromagnetic"}, "notes_on_the_results": {"notes": ["Within 1.5 eV of the Fermi level the density of states, per eV and atom and averaged over about 0.1 eV, is highest (0.92) at −0.55 eV. Within 1.5 eV of the Fermi level it is lowest (0.29) at +1.10 eV.", "The remaining notes are on the crystal's structure and ground state.", "Against the structure on which the magnetic orders were first compared, the lowest one's relaxation strains the crystal by up to 3.4%."]}, "run_times": {"this_property": ["Our DFT code, r²SCAN single point with density of states (12 atoms, 500 k-points, 2,916-point k-mesh for the density of states, spin-polarised): 2.4 min on 16 vCPUs (AMD EPYC)."]}}